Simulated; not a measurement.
{"formula": "La2Pd2Te", "space_group": "P4/mbm", "property": "Bader charges", "method": {"name": "r²SCAN+rVV10, with Bader's analysis of the density", "program": "our DFT code", "known_error": "In our tests on over 100 crystals, our DFT code's and VASP's mean charges of an element differed by 0.01 e in the median, and by about 0.3 e at most, in perchlorates, where our DFT code's match a calculation with all the electrons."}, "notes": ["A Bader charge is not an oxidation state: in a salt it's usually smaller, and in an alloy it also counts how the atoms share the space.", "Our own script averages the atoms' charges, and gives any maximum of the density on a bond between two like atoms of a non-metal or metalloid to those atoms.", "Electrons between the atoms, as in an electride, count as an atom's unless the density has a maximum there.", "The values leave out spin–orbit coupling."], "structure": {"cell": {"a": 7.896, "c": 3.949}, "sites": [["La", "4g", 0.1792, 0.6792, 0], ["Pd", "4h", 0.3779, 0.8779, 0.5], ["Te", "2b", 0, 0, 0.5]], "relaxed_in": "r²SCAN+rVV10", "starting_structure": "a calculated one from the Alexandria database"}, "values": {"mean_charges_e": {"La": 1.48, "Pd": -1.03, "Te": -0.9}, "mean_basin_volumes_Å3": {"La": 21.8, "Pd": 23.4, "Te": 32.7}}, "ground_state": {"method": "r²SCAN+rVV10", "program": "our DFT code", "energy_above_hull_meV_per_atom": 99, "magnetic_order": "none"}, "run_times": {"this_property": ["Our DFT code, r²SCAN+rVV10 single point with Bader charges (10 atoms, 350 k-points): 32 s on 4 vCPUs (AMD EPYC)."]}}